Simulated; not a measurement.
{"formula": "Cs2RbCdH5", "space_group": "I4/mcm", "property": "refractive index and optical absorption", "method": {"name": "r²SCAN by independent particles, moved to HSE06's gap, without excitons, local fields, phonons or spin–orbit coupling", "program": "dft", "known_error": "In our tests on 54 crystals with direct gaps over 1.2 eV, it missed the refractive index measured below the gap by 3% on average, while Abbe numbers were about a quarter too high, and absorption near the edge was often only half the measured."}, "notes": ["The onsets share the error of HSE06's gap. In our tests on 150 semiconductors to which it gave 1 to 4 eV, HSE06 missed the measured gap by 0.3 eV on average, and was up to about 1 eV too narrow in ionic ones.", "The remaining notes are on the crystal's structure and ground state.", "The gap in r²SCAN is typically 20 to 30% too narrow, by our tests."], "values": {"refractive_index_at_long_wavelengths": 1.74, "electronic_permittivity": 3.02, "refractive_index_at_589_nm": 1.79, "refractive_index_at_589_nm_by_polarisation": {"across c": 1.78, "along c": 1.8}, "birefringence_at_long_wavelengths": 0.014, "birefringence_at_589_nm": 0.019, "abbe_number": 20, "onset_of_direct_absorption_at_1_per_μm_eV": 3.87, "onset_above_band_gap_eV": 0.38, "onset_of_direct_absorption_at_10_per_μm_eV": 4.96, "direct_absorption_at_589_nm_per_μm": 0, "efficiency_of_an_ideal_solar_cell_0.5_μm_thick_by_direct_absorption_percent": 0.6}, "structure": {"cell": {"a": 8.285, "c": 12.566}, "sites": [["Cs", "8h", 0.1792, 0.6792, 0], ["Rb", "4a", 0, 0, 0.25], ["Cd", "4b", 0, 0.5, 0.25], ["H", "4c", 0, 0, 0], ["H", "16l", 0.1263, 0.6263, 0.336]], "relaxed_in": "r²SCAN", "starting_structure": "a calculated one from the Alexandria database"}, "ground_state": {"method": "r²SCAN", "program": "dft", "energy_above_hull_meV_per_atom": 15, "magnetic_order": "none"}, "notes_on_the_results": {"notes": ["Every transition is moved up by 0.53 eV, which makes the least direct gap 3.49 eV, as in HSE06. That is also its band gap.", "The transition across r²SCAN's least direct gap, at Γ, is weak: its Kane energy 2|p|²/m is 0.51 eV, as a mean over polarisations (0.00 across c and 1.5 along c). The first transition at that point whose mean Kane energy is 1 eV or more lies 1.45 eV higher.", "Direct absorption that is under 1 per μm, but can still matter in a thick piece, begins at the least direct gap of 3.49 eV.", "Some polarisation reaches 1 per μm at 3.55 eV, and at 4.09 eV all of them do, a spread of 0.54 eV. By axis, it is first reached at 4.09 eV across c and 3.55 eV along c.", "Up to 10 eV, the mean ε₂, smoothed by 0.1 eV, has peaks of 5.2 at 5.8 eV and 4.0 at 6.9 eV."]}, "run_times": {"this_property": ["HSE06 single point with band energies (18 atoms, 3×3×3 k-mesh, bands at 2 k-points): 19 s on 16 vCPUs (Intel Xeon).", "r²SCAN single point with independent-particle optics (18 atoms, 75 k-points, 132 bands, k·p interpolation between the k-points): 43 s on 4 vCPUs (AMD EPYC).", "r²SCAN single point with independent-particle optics (18 atoms, 75 k-points, 1 k-point for the optics, 36 empty bands): 12 s on 4 vCPUs (AMD EPYC).", "Together these used 8.7 vCPU-minutes."]}}